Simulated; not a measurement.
{"formula": "YMg2Pt9", "space_group": "R-3m", "property": "orbital make-up of the electronic states", "method": {"name": "r²SCAN, with Löwdin's projections of the states", "program": "our DFT code", "known_error": "In our tests on 61 crystals, our DFT code and VASP agreed within 0.05 eV on a centre and 1 point on a share nine times in ten, but another choice of orbitals often changes a share by 10 to 60% of itself, and typically moves a centre by 0.1 eV, or by 0.3 for an early metal's d and 0.7 for a metal's p."}, "notes": ["Our DFT code projects the states on free atoms' orbitals, made orthogonal by Löwdin's method, and our own script averages over energy, so counts and shares are approximate.", "A shell's centre is the mean energy of the middle 80% of its filled states, over all its element's atoms, and its marks are the means around their 10% and 90% points. Its count includes its share of the bonds, so a formally empty shell has one too.", "Energies are from the Fermi level, and states are counted down to −12 eV, or −17 for Y 4d. A shell may have gaps between its marks, so its centre is a mean and needn't be a level. Weight in a distant band can pull a mark far out, and the centre too.", "Densities of states are of both spins, and are converged to about 5%, except beside narrow peaks and in dips. Those at the Fermi level are averaged over about 0.1 eV, so beside a steep edge they take in its tail.", "The rest of the states lies in shells that aren't named, such as most elements' outer s, or in no orbital, as between the atoms. Most metals' empty p shells aren't projected on, so their neighbours' counts and shares take in part of that weight.", "The d shell of Y is wide enough to take in part of the neighbours' states, so its weight in the filled states and at the Fermi level can be too high.", "These states are calculated without spin–orbit coupling, which would split Pt 5d."], "caution": "The crystal's structure or ground state is in some doubt; see the notes after the results.", "values": {"filled_shells": {"Y 4d": {"electrons_per_atom": 1.9, "centre_eV": -3.25, "lower_mark_eV": -6.1, "upper_mark_eV": -0.7}, "Pt 5d": {"electrons_per_atom": 9.0, "centre_eV": -3.49, "lower_mark_eV": -5.9, "upper_mark_eV": -1.1}}, "states_at_the_fermi_level_per_eV_per_atom": 0.68, "mean_states_per_eV_per_atom_in_ranges_from_the_fermi_level": {"−1.5 to 0 eV": 0.87, "−0.3 to 0 eV": 0.61, "0 to 0.3 eV": 0.61, "0 to 1.5 eV": 0.44}, "shares_at_the_fermi_level_percent": {"Pt 5d": 67, "Y 4d": 6, "the rest": 27}, "states_at_the_fermi_level_per_eV_per_atom_of_its_element": {"Y 4d": 0.49, "Pt 5d": 0.61}}, "structure": {"cell": {"a": 5.281, "c": 26.176}, "sites": [["Y", "3a", 0, 0, 0], ["Mg", "6c", 0, 0, 0.1443], ["Pt", "3b", 0, 0, 0.5], ["Pt", "6c", 0, 0, 0.3333], ["Pt", "18h", 0.1644, 0.8356, 0.2469]], "relaxed_in": "r²SCAN", "starting_structure": "a guess, made by putting other elements into a known structure and scaling its cell"}, "ground_state": {"method": "r²SCAN", "program": "our DFT code", "energy_above_hull_meV_per_atom": 102, "magnetic_order": "none"}, "notes_on_the_results": {"notes": ["Within 1.5 eV of the Fermi level the density of states, per eV and atom and averaged over about 0.1 eV, is highest (1.66) at the lower end of that range. Within 1.5 eV of the Fermi level it is lowest (0.25) at +1.30 eV.", "The remaining notes are on the crystal's structure and ground state.", "Another structure of this formula, one from Alexandria in space group P4/mmm, lies 91 meV per atom below the crystal."]}, "run_times": {"this_property": ["Our DFT code, r²SCAN single point with density of states (12 atoms, 8×8×8 k-mesh, 15×15×15 k-mesh for the density of states): 38 s on 16 vCPUs (Intel Xeon)."]}}